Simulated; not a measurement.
{"formula": "LaFeN3", "space_group": "P-1", "property": "band gap", "method": {"name": "HSE06, without phonons or spin–orbit coupling", "program": "dft", "known_error": "In our tests on 44 magnetic insulators of 3d metals, HSE06 missed the measured gap, mostly an edge of absorption, by 0.7 eV on average, and was usually too wide."}, "notes": ["Whether the gap is direct is judged in the zone of the magnetic cell, which is twice as large as the crystal's primitive cell and folds its bands.", "HSE06 can open a false gap in a magnetic chalcogenide, pnictide or intermetallic compound of V, Cr, Fe, Co or Ni that is really a metal, or make a real gap far too wide: in one of our tests three times the measured one.", "The remaining notes are on the crystal's structure and ground state.", "r²SCAN can give a metal moments that are too large, or that the real one lacks, and can choose the wrong order."], "caution": "The crystal's structure or ground state is in some doubt; see the notes after the results.", "values": {"band_gap_eV": 0.54, "gap_type": "indirect", "least_direct_gap_eV": 0.83}, "structure": {"cell": {"a": 4.065, "b": 5.432, "c": 6.404, "alpha": 72.73, "beta": 82.2, "gamma": 79.83}, "sites": [["La", "2i", 0.2243, 0.1717, 0.2332], ["Fe", "2i", 0.3606, 0.3914, 0.6682], ["N", "2i", 0.0026, 0.2925, 0.8445], ["N", "2i", 0.3, 0.7291, 0.0871], ["N", "2i", 0.3612, 0.7465, 0.5422]], "relaxed_in": "r²SCAN", "starting_structure": "a guess, made by putting other elements into another crystal's structure, and relaxing or resizing it with learned potentials"}, "ground_state": {"method": "r²SCAN", "program": "dft", "energy_above_hull_meV_per_atom": 150, "band_gap_eV": 0.0, "magnetic_order": "antiferromagnetic"}, "notes_on_the_results": {"notes": ["The structure was relaxed as a metal's, since r²SCAN leaves it no gap.", "The remaining notes are on the crystal's structure and ground state.", "The crystal's relaxation began in space group C2/m with 10 atoms in the primitive cell, and didn't keep that symmetry.", "The pattern of the opposed spins is in doubt, since the order that was lowest in rougher runs seems to lack a change of structure by which the ground state gained.", "Against the structure on which the magnetic orders were first compared, the lowest one's relaxation strains the crystal by up to 13.3% and shifts atoms by up to 0.45 Å.", "The ground state's bands, in r²SCAN, touch or overlap only slightly, and that functional can close a real gap."]}, "run_times": {"this_property": ["HSE06 single point with band energies, 5 runs (20 atoms, 60 k-points, spin-polarised): from 77 s to 93 s (both of those: bands at 14 k-points) on 16 vCPUs (AMD EPYC), summing to 7.4 min.", "PBEsol+U single point, 2 runs (20 atoms, 12 k-points, spin-polarised): 7 to 10 s each on 4 vCPUs (AMD EPYC).", "PBEsol+U search for the lowest filling of the orbitals (20 atoms, 12 k-points, spin-polarised, light settings): 19 s on 4 vCPUs (AMD EPYC).", "Together these used 2.0 vCPU-hours."]}}